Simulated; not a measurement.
{"defect": "a dangling bond on Si, backed by two C and one N", "passivant": "Cl", "place": "0.7 Å into the 4H-SiC from interface 1, 4H-SiC(11-20) under nitrided SiO₂", "stack": "nitrided SiO₂ on 4H-SiC(11-20)", "series": ["one dangling bond's passivants (at H162, a dangling bond on Si, backed by two C and one N) in a stack of nitrided SiO₂ on 4H-SiC(11-20), by the passivant", "Cl on the dangling bonds in a stack of nitrided SiO₂ on 4H-SiC(11-20)"], "model": "The clean cell has 251 atoms and is 10.7 × 10.1 Å in the plane. It repeats 15 Å of 4H-SiC and 12 Å of amorphous SiO₂, with no vacuum. In the plane the 4H-SiC has r²SCAN's lattice constant (a = 3.078 Å). The film is one small, fully bonded network of about 2.3 g/cm³, which stands in for the glass. Each face has seven Si–O and one C–Si bonds to the film, with six threefold N atoms in place of C. The cell is one of 48 networks that were annealed by switching bonds under a model of springs, with four H atoms on chosen sorts of site. The learned potential PET-MAD relaxed the lowest, and r²SCAN chose among eight for a low energy, a clean gap, a small field in the channel and a usual density. The cell was aged until 47 anneals and pushes with PET-MAD proposed nothing that r²SCAN put 0.01 eV lower. r²SCAN then relaxed its atoms and its period. A real interface has many local structures, and this is only one.", "method": "Plane-wave PAW DFT in our DFT code, with waves that fade out about a cutoff of 510 eV and end at 561, the one k-point (¼, ¼, ¼) and 0.01 eV of Gaussian smearing. The meta-GGA r²SCAN and the screened hybrid HSE06 each relaxed all the atoms, at a fixed lattice. The learned potential PET-MAD, which knows no charge, relaxed 11 starts of the bare defect and 40 with the passivant, and proposed their forms. Rough neutral single points, and then the relaxed states' orbitals, suggested which charges could be stable with the Fermi level between about -1.6 and 4.7 eV on HSE06's scale below. No charge past ±4 was tried, nor past ±2 in a cell that differs from the clean one only by an O atom or an added H. r²SCAN relaxed the likeliest forms, and any that were built by rule, with the charge +1, 0 or −1 when bare and +2, +1 or 0 with the passivant. In each charge that the passivated one held, it also relaxed any new form among the lowest two that another learned potential found from those forms and 32 or more distortions. For the passivated defect that search had two rounds, whose starts and forms are counted together, repeats included. The second had more and other distortions, and handed up to twice as many forms to r²SCAN. HSE06 relaxed the lowest of them, and further starts. Each charge's lowest state was then solved again with a free spin and a search for lower electronic states. A charge counts only if it stays at the defect, and its periodic images are removed by this study's own solution of Komsa and Pasquarello's model for layered dielectrics. The single points are only of the charges that HSE06 holds. So small a cell can't show a shallow level. A layer's band edges are calculated apart, in the same functional on a k-mesh, and lined up by the potential at its inner atoms. They are the bulk material's, and lack a thin layer's confinement, though a monolayer's are those of the lone sheet. A crystal's have r²SCAN's shift from spin–orbit coupling, which nothing else has, and a glass's lie in the tails of its bands. No energy has vibrations or temperature.", "known_errors": "Against 10 measured activation energies of H₂'s reaction with dangling bonds and of the H's loss, with zero-point terms, HSE06 was 0.35 eV off on average (16% of their size). That missed our marks, but beat predicting no change between like cases. The others' mean misses were: HISS 0.36 eV (17%), r²SCAN 0.39 eV (18%). At the Si and Ge of a channel, its barriers counted from H₂ in the gas were on average 0.33 eV too low (21%), and its energies to free an H atom 0.48 eV too high (18%). Some of the measured barriers count from H₂ dissolved in the oxide, which could move that first error by 0.1 eV (6%) either way. Those are all in Si, SiGe, SiC or SiO₂, and no other material's, passivant's or step's energy was checked. r²SCAN's anharmonic X–H stretches were on average 2.6% from 12 measured ones, some of them on free surfaces. That failed our check, as it did no better between like cases than predicting no change. Against 10 measured levels of dangling bonds at Si and SiC under SiO₂, HSE06 was 0.58 eV off on average (28% of the gap). That failed our check, as it did no better between like cases than predicting no change. On Si its +1/0 levels were on average 0.31 eV too low (28%), and its 0/−1 levels 0.13 eV too high (12%). On SiC those of a C adatom over a second-layer C, which may not be the measured centre, were 2.01 eV too high (62%). On the hollow site, which was tried afterwards, its +1/0 level was 0.43 eV too low (13%), and its 0/−1 level 0.92 eV too high (28%). Against 46 measured levels of main-group defects in bulk crystals, placed in the middle of such stacks' channels, HSE06 gave a value for 43, and was 0.13 eV off on average (7% of the gap). That missed our marks, but beat predicting no change between like cases. Against 24 measured levels of transition metals placed likewise, HSE06 was 0.18 eV off on average (13% of the gap). That passed our check. Against 9 measured levels in insulators, which are less surely assigned, HSE06 gave a value for 7, and was 0.54 eV off on average (8% of the insulator's calculated gap), mostly too low. That missed our marks, but beat predicting no change between like cases. Against 36 measured valence offsets at insulators, HSE06 was 0.73 eV off on average (36% of their size), mostly too low. That missed our marks, but beat predicting no change between like cases. HSE06's isotropic hyperfine couplings were a median of 22% from 9 measured ones. That missed our marks, but beat predicting no change between like cases. A 4×4 k-mesh moved r²SCAN's formation energies of seven defects by up to 0.03 eV (about 1%) in a stack on Si that is 12 Å wide, and a Si vacancy's by 0.18 eV (about 5%) in one of 11 Å. The search for forms had one round unless the method says two, and it can miss a lower one, above all in a glass. After one round, a harder search put some charge over 0.1 eV lower in r²SCAN in 18 of 70 random defects, by 0.55 eV on average (19% of those formation energies) and up to 1.3. After two, a third round did so in 8 of 50 others, by 0.47 eV on average (23% of those formation energies) and up to 1.0. A state with fewer than two unpaired electrons had our DFT code's light search for lower electronic states, and its standard one lowered none of 180 such states. In 139 defects, VASP's r²SCAN levels on the same structures differed by 0.02 eV on average (0.8% of the first layer's HSE06 gap). In 73 cases drawn at random, a wider search from another seed found a passivated form over 0.1 eV lower in r²SCAN for 21, by up to 3.44 eV (74% of its binding energy). In 69 cases, VASP's r²SCAN binding energy on the same structures differed by 0.03 eV on average (0.5%).", "notes": ["The stack was built round an H atom at this site, so a larger passivant may have less room than one that was there as the insulator grew.", "In each charge the search preferred forms in which the passivant stays as a cap on that atom. One with other bonds can be lower.", "With the passivant: In HSE06 these atoms have left their sites in the clean stack, by up to 4.1 Å: in charge 0, Si183, O228, O235 and O244. The energies and levels of such a charge include that rearrangement.", "With the passivant: Other charges were tried only in r²SCAN, which gave none that HSE06 took up. This cell can't show a shallow level.", "With the passivant: The defect may have further levels in its own layer's wider gap, since a charge whose orbital lies in the bands of 4H-SiC can't be kept on it here."], "conventions": "Edges, levels and orbitals count from each functional's own valence edge of 4H-SiC, where that layer comes nearest to the bare defect. A built-in field makes that edge vary with depth, which moves any energy that changes the charge. A binding energy is what it takes to remove the passivant, and a reaction energy is negative where passivation gives energy off. An energy at an edge or at mid-gap has the Fermi level there in 4H-SiC, and each defect in its lowest held charge. Atoms keep their numbers in the clean stack, added ones follow those, and z runs across the layers. Each near atom is at its periodic image nearest the defect, so a bond may cross the cell's edge. An IAO charge is an atom's charge in our DFT code's intrinsic atomic orbitals.", "band_edges_eV": {"HSE06": {"4H-SiC": {"valence": 0.0, "conduction": 3.13}, "amorphous SiO₂": {"valence": -2.53, "conduction": 4.94}}, "HISS": {"4H-SiC": {"valence": 0.0, "conduction": 3.67}, "amorphous SiO₂": {"valence": -2.92, "conduction": 5.62}}, "TASK": {"4H-SiC": {"valence": 0.0, "conduction": 2.96}, "amorphous SiO₂": {"valence": -2.37, "conduction": 6.13}}, "r²SCAN": {"4H-SiC": {"valence": 0.0, "conduction": 2.6}, "amorphous SiO₂": {"valence": -2.12, "conduction": 4.24}}, "G₀W₀ from HSE06, in the bulk crystal, on HSE06's scale, with no like correction to the defect's levels": {"known_error": "G₀W₀'s edges aren't shown to be better than the hybrids'. It has no vertex terms or vibrations, its gap of Si is 1.41 eV, or 26% over the 1.12 measured at room temperature, and a start from r²SCAN made seven crystals' gaps 6 to 15% narrower.", "4H-SiC": {"valence": -0.68, "conduction": 3.01}}}, "binding_energy_eV": {"against a free Cl atom": {"with both in charge 0": {"HSE06": 4.54, "HISS": 4.85, "r²SCAN": 4.66}, "at the valence edge": {"HSE06": 3.15, "HISS": 3.21, "r²SCAN": 3.75}, "at mid-gap": {"HSE06": 4.54, "HISS": 4.85, "r²SCAN": 4.66}, "at the conduction edge": {"HSE06": 4.16, "HISS": 4.4, "r²SCAN": 4.43}}}, "reaction_energy_at_mid-gap_eV": {"exchanging atoms with Cl₂ molecules": {"HSE06": -3.23, "HISS": -3.65, "r²SCAN": -3.37}, "from HCl, giving off 1/2 H₂": {"HSE06": -2.25, "HISS": -2.63, "r²SCAN": -2.4}}, "effect on the gap of 4H-SiC": {"bare, it has a deep level in the gap; with the passivant, it is neutral across the gap": ["HSE06", "HISS", "r²SCAN"]}, "lowest_held_charges_as_the_Fermi_level_rises_through_that_gap": {"bare": {"HSE06": ["+1", "0", "−1"], "HISS": ["+1", "0", "−1"], "TASK": ["+1", "0", "−1"], "r²SCAN": ["+1", "0", "−1"]}, "passivated": {"HSE06": ["0"], "HISS": ["0"], "r²SCAN": ["0"]}}, "charge_transition_levels_eV": {"bare": {"+1/0": {"HSE06": 1.39, "HISS": 1.64, "TASK": 1.03, "r²SCAN": 0.91}, "0/−1": {"HSE06": 2.76, "HISS": 3.22, "TASK": 2.59, "r²SCAN": 2.37}}, "passivated": "No deep level was found."}, "agreement_of_the_functionals": {"spread_of_the_binding_energy_at_mid-gap": "0.31 eV, or 7% of HSE06's binding energy", "all_give_the_reaction_with_the_elements_one_sign": true, "all_give_one_effect_on_the_gap": true}, "bare_at_mid-gap_in_HSE06": [{"charge": "0", "net_spin_moment_mu_B": 1, "atoms": [{"atom": "Si157", "bonds_angstrom": {"N148": 1.772, "C144": 1.898, "C158": 1.91}, "bond_angles_degrees": [102.7, 110.5, 115.6], "iao_charge": 0.87, "iao_charge_in_the_clean_stack": 1.03}], "largest_move_of_a_host_atom_angstrom": {"within 5 Å": 0.01, "beyond": 0.01}, "hirshfeld_spins": {"Si157": 0.61}, "hyperfine_couplings_MHz": [{"atom": "Si157", "isotope": "Si-29", "isotropic": -701.7, "principal_values": [-840.3, -632.7, -632.1]}, {"atom": "C158", "isotope": "C-13", "isotropic": 38.6, "principal_values": [33.1, 33.5, 49.3]}, {"atom": "C144", "isotope": "C-13", "isotropic": 34.0, "principal_values": [28.1, 28.3, 45.7]}, {"atom": "Si139", "isotope": "Si-29", "isotropic": -28.0, "principal_values": [-33.5, -25.5, -25.0]}], "localised_orbitals": [{"eV": 0.8, "spin": "up", "filling": 1.0, "share_on_the_near_atoms": 0.87, "largest_shares": {"Si157": 0.52, "C144": 0.08}}, {"eV": 3.34, "spin": "down", "filling": 0.0, "share_on_the_near_atoms": 0.81, "largest_shares": {"Si157": 0.48}}], "included_correction_for_periodic_images_eV": 0.0}], "passivated_in_HSE06": [{"charge": "0", "net_spin_moment_mu_B": 0, "atoms": [{"atom": "Cl252", "bonds_angstrom": {"Si157": 2.037}, "iao_charge": -0.26}, {"atom": "Si157", "bonds_angstrom": {"N148": 1.748, "C144": 1.881, "C158": 1.886, "Cl252": 2.037}, "bond_angles_degrees": [103.2, 104.5, 107.3, 110.7, 113.4, 117.7], "iao_charge": 1.19, "iao_charge_in_the_clean_stack": 1.03}, {"atom": "Si183", "bonds_angstrom": {"O220": 1.591, "O217": 1.613, "O238": 1.613, "O228": 1.621}, "bond_angles_degrees": [104.1, 104.8, 107.6, 110.1, 112.2, 118.1], "iao_charge": 1.84, "iao_charge_in_the_clean_stack": 1.84}, {"atom": "O235", "bonds_angstrom": {"Si170": 1.602, "Si188": 1.602}, "bond_angles_degrees": [151.4], "iao_charge": -0.92, "iao_charge_in_the_clean_stack": -0.92}, {"atom": "Si185", "bonds_angstrom": {"O241": 1.596, "O244": 1.598, "O194": 1.602, "O228": 1.621}, "bond_angles_degrees": [105.3, 106.0, 107.7, 110.0, 113.5, 114.6], "iao_charge": 1.84, "iao_charge_in_the_clean_stack": 1.83}, {"atom": "O238", "bonds_angstrom": {"Si187": 1.612, "Si183": 1.613}, "bond_angles_degrees": [167.2], "iao_charge": -0.93, "iao_charge_in_the_clean_stack": -0.92}, {"atom": "Si188", "bonds_angstrom": {"O224": 1.586, "O195": 1.601, "O235": 1.602, "O198": 1.607}, "bond_angles_degrees": [107.0, 107.7, 109.6, 109.9, 111.0, 111.6], "iao_charge": 1.83, "iao_charge_in_the_clean_stack": 1.83}, {"atom": "O228", "bonds_angstrom": {"Si183": 1.621, "Si185": 1.621}, "bond_angles_degrees": [123.2], "iao_charge": -0.93, "iao_charge_in_the_clean_stack": -0.93}], "new_bonds_angstrom": {"Si157–Cl252": 2.04, "Si183–O238": 1.61, "Si185–O228": 1.62, "Si188–O235": 1.6}, "broken_bonds_angstrom": {"Si183–O235": 4.17, "Si185–O238": 3.24, "Si188–O228": 5.46}, "largest_move_of_a_host_atom_angstrom": {"within 5 Å": 4.08, "beyond": 1.91}, "included_correction_for_periodic_images_eV": 0.0, "near_atoms_angstrom": {"Cl252": [-0.33, -0.31, 0.91], "Si157": [0.33, 0.32, -0.91], "N148": [1.88, -0.47, -1.1], "C158": [0.31, 2.2, -0.9], "C144": [-0.67, -0.36, -2.35], "Si147": [1.88, -2.23, -0.83], "N160": [0.3, -2.99, -1.07], "Si143": [-0.63, -2.26, -2.39], "Si174": [1.32, 3.06, 0.42], "Si151": [-1.46, 2.9, -0.95], "O194": [0.93, 2.66, 1.92], "Si137": [-2.44, 0.28, -2.42], "O198": [-2.46, -2.58, 0.3], "O220": [-1.63, 1.76, 2.77], "Si129": [2.86, 0.23, -2.41], "Si139": [1.15, 2.81, -2.48], "Si125": [0.22, 0.27, -3.93], "O224": [-1.45, -2.53, 2.73], "Si188": [-2.78, -2.43, 1.87], "O235": [-3.44, -0.99, 2.08], "Si185": [1.71, 2.16, 3.23], "O228": [0.66, 1.22, 4.02], "O244": [3.05, 1.34, 2.9], "Si183": [-0.91, 1.58, 4.17], "Si170": [-4.67, 0.03, 1.92], "O217": [-1.69, 0.36, 4.88], "O195": [-3.78, -3.61, 2.27], "O241": [2.19, 3.46, 4.03], "O238": [-0.92, 3.01, 4.92], "Si187": [-0.6, 4.48, 5.51]}}], "higher_forms_with_the_passivant": {"charge 0": {"HSE06": [{"eV_higher": 0.19, "net_spin_moment_mu_B": 0, "new_bonds_angstrom": {"Si157–Cl252": 2.03}}], "r²SCAN": [{"eV_higher": 0.13, "net_spin_moment_mu_B": 0, "new_bonds_angstrom": {"Si157–Cl252": 2.04}}]}}, "charges_tried_and_not_held_with_the_passivant": {"r²SCAN": {"+2": "a hole lay in the stack's own filled states, wholly or in part", "+1": "a hole lay in the stack's own filled states, wholly or in part"}}, "run_times": ["r²SCAN relaxation in our DFT code, 5 runs (250 to 251 atoms): 35 to 117 s each on 16 vCPUs (AMD EPYC, Intel Xeon).", "search of the defect's forms with the learned potential PET-MAD, 3 runs (250 to 251 atoms): 302 to 358 s each on 16 vCPUs (AMD EPYC).", "r²SCAN single point with a search for lower states in our DFT code, 4 runs (250 to 251 atoms): 76 to 126 s each on 16 vCPUs (AMD EPYC, Intel Xeon).", "r²SCAN rough single points on the proposed forms in our DFT code, 2 runs (250 to 251 atoms): 59 to 129 s each on 16 vCPUs (Intel Xeon).", "HSE06 relaxation in our DFT code (251 atoms): 246 s on 16 vCPUs (AMD EPYC).", "HSE06 single point with a search for lower states in our DFT code, 4 runs (250 to 251 atoms): 25 to 31 s each on one H200.", "HSE06 relaxation in our DFT code, 3 runs (250 atoms): 13 to 21 s each on one H200.", "HISS single point with a search for lower states in our DFT code, 4 runs (250 to 251 atoms): 41 to 48 s each on one H200.", "TASK single point with a search for lower states in our DFT code, 4 runs (250 to 251 atoms): 71 to 186 s each on 16 vCPUs (AMD EPYC, Intel Xeon).", "r²SCAN relaxation in our DFT code, 5 runs (251 atoms): 10 to 18 s each on one H100.", "relaxations with a learned potential, and not DFT, 2 runs (251 atoms): 7 to 15 s each on one shared H100.", "r²SCAN single point with a search for lower states in our DFT code, 2 runs (251 atoms): 11 s each on one H100.", "HSE06 relaxation in our DFT code, 2 runs (251 atoms): 14 s each on one H100.", "HSE06 single point with a search for lower states in our DFT code (251 atoms): 28 s on one H100.", "HISS single point with a search for lower states in our DFT code (251 atoms): 42 s on one H100."]}